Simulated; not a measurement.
{"formula": "HfMoMn4", "space_group": "F-43m", "property": "magnetocrystalline anisotropy and orbital moments", "method": {"name": "r²SCAN with spin–orbit coupling, in the projected form, by second variation, summed by tetrahedra, without the spins' canting", "program": "dft", "known_error": "On 20 ferromagnetic metals in our tests, given their measured structures and orders, it had the measured easy direction for 16 and the anisotropy constant within a factor of two for 10, but another order can reverse its sign. r²SCAN has no unique form for spins that can tilt. On 60 random magnets with small cells, in the DFT code but with smearing, older PAW data and coarser k-meshes, the spin–orbit part in its multicollinear form, which we trust less, differed from the projected form's by a median of 21%, and had the other sign for 6."}, "notes": ["With so heavy an element, second variation can be a third off a self-consistent result.", "The anisotropy is for 0 K, and includes the dipolar energy. We haven't tested the orbital moments against measurements.", "The remaining notes are on the crystal's structure and ground state.", "r²SCAN can give a metal moments that are too large, or that the real one lacks, and can choose the wrong order.", "r²SCAN's large moments on Mn made several metals' volumes over 5% too large in our tests."], "caution": "The crystal's structure or ground state is in some doubt; see the notes after the results.", "values": {"anisotropy_constant_MJ_per_m3": 0.93, "anisotropy_energy_meV_per_magnetic_atom": 0.13, "easy_axis": "b", "hard_axis": "a", "direction_is_clear_of_the_k_point_error": true, "orbital_moments_μB": {"spins along b": {"Mn": 0.002}, "spins along c": {"Mn": -0.002}}}, "structure": {"cell": {"a": 7.093}, "sites": [["Hf", "4a", 0, 0, 0], ["Mo", "4c", 0.25, 0.25, 0.25], ["Mn", "16e", 0.6249, 0.6249, 0.6249]], "relaxed_in": "r²SCAN", "starting_structure": "a calculated one from the Alexandria database"}, "ground_state": {"method": "r²SCAN", "program": "dft", "energy_above_hull_meV_per_atom": 82, "magnetic_order": "antiferromagnetic"}, "notes_on_the_results": {"notes": ["In the calculated order, spins are opposed in 2/3 of the Mn–Mn pairs at 2.51 Å. The real crystal's pattern can be another.", "Spin–orbit coupling is added to the collinear state by second variation. In r²SCAN the spin moments within atomic spheres are Mn ±3.12 μB.", "The easiest direction is b. Spins along c cost 0.130 meV per magnetic atom more, and along a, the hardest, 0.211. The barrier between the first two is K = 0.93 MJ/m³, to within about 0.13 from the k-points and how they are summed. The order has less symmetry than the crystal, and this is for the domain whose spins are reversed by the shortest step along [011] and kept by that along [110].", "In meV per magnetic atom, the energy along c less that along b is made of +0.136 from spin–orbit coupling in second variation with smearing, +0.035 from removing the smearing and −0.041 from the dipolar fields between the atoms (without a sample's shape). Half the change in each element's spin–orbit energy is Hf −0.086, Mo +0.206, Mn +0.046. That splits what two elements cause together equally between them, and would add up to the first part if second order were exact.", "Orbital moments are means over a site's atoms, projected on orthogonalised (Löwdin) atomic orbitals, in second variation, and positive where parallel to the atom's spin.", "The dipolar part is summed over the spin density of the run without spin–orbit coupling. It leaves out each atom's field on itself, taking an atom to be all the points that lie nearest to it.", "In its projected form, r²SCAN sees the spin density only along the direction that is being tested, so a tilt of the spins away from that direction has no exchange field. Symmetry lets the spins cant when they lie along some of these directions. The projected form leaves out the energy of that canting, which can exceed the whole anisotropy, and reverse its sign.", "The finest k-mesh has 5,832 points. The directions' energies are summed on it by tetrahedra, which have no smearing but converge more slowly with the k-mesh. The density, the spin and orbital moments and the elements' shares have a Gaussian smearing of 0.1 eV. The PAW data and the cutoff, of 528 eV, are the defaults of the DFT code.", "The remaining notes are on the crystal's structure and ground state.", "In its magnetic order, a distortion strains the crystal by up to 1.0% and shifts atoms by up to 0.05 Å, which is averaged out in the structure that is given."]}, "run_times": {"this_property": ["r²SCAN single point (12 atoms, 216 k-points, spin-polarised): 28 s on 8 vCPUs (Intel Xeon).", "NumPy and SciPy, dipolar sum over the spin density: 3 s on 8 vCPUs (Intel Xeon).", "r²SCAN single point with force-theorem magnetic anisotropy, continued from the converged state, 2 runs (12 atoms, 216 k-points, spin-polarised): 6.4 min (1,728-point k-mesh for the non-self-consistent bands) and 15 min (5,832-point k-mesh for the non-self-consistent bands) on 8 vCPUs (Intel Xeon).", "Together these used 2.9 vCPU-hours."]}}